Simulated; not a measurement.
{"formula": "CaMgNbO4F", "space_group": "C2/c", "property": "elastic stiffness", "method": {"name": "r²SCAN, from the stresses under small strains with the atoms relaxed, at 0 K", "program": "dft", "known_error": "In our tests of r²SCAN on semiconductors and insulators without moments, the bulk modulus was typically 6% from the measured one (167 crystals), and the shear modulus 4%, mostly too high (57)."}, "notes": ["The remaining notes are on the crystal's structure and ground state.", "In a wide-gap oxide of Ti, V, Nb, Ta, Mo or W, the gap in r²SCAN is typically 0 to 15% below the measured edge of absorption, by our tests."], "caution": "Some of these results are doubtful; see the notes after them.", "values": {"bulk_modulus_GPa": null, "shear_modulus_GPa": null, "young_modulus_GPa": null, "poisson_ratio": null, "elastically_stable": null, "elastic_constants_GPa": null, "density_g_per_cm3": 3.75}, "structure": {"cell": {"a": 6.978, "b": 9.179, "c": 7.374, "beta": 115.82}, "sites": [["Ca", "4e", 0, 0.3241, 0.25], ["Mg", "4a", 0, 0, 0], ["Nb", "4e", 0, 0.6857, 0.25], ["O", "8f", 0.1208, 0.2071, 0.6117], ["O", "8f", 0.1914, 0.4411, 0.9292], ["F", "4e", 0, 0.0777, 0.25]], "relaxed_in": "r²SCAN", "starting_structure": "a calculated one from the Open Quantum Materials Database"}, "ground_state": {"method": "r²SCAN", "program": "dft", "energy_above_hull_meV_per_atom": 61, "magnetic_order": "none"}, "notes_on_the_results": {"notes": ["A strain of about 1% moves atoms by up to 0.48 Å, and that cell ends about 7 meV per atom below the relaxed crystal. So the crystal is unstable, or only a small barrier keeps it from a lower structure, and there are no reliable elastic constants. Atoms of the site O2, counting that element's sites in the structure's order, move furthest, one of them roughly along [111], under the strain ε₅ = −1.5%, ε₆ = +1.5% (x along a and y in the plane of a and b).", "A linear fit to the stresses all the same gives, in GPa, C₁₁ = 148, C₁₂ = 59.7, C₁₃ = 40.6, C₂₂ = 179, C₂₃ = 43.5, C₃₃ = 124, C₄₄ = −78.6, C₅₅ = 39.8, C₆₆ = −44.6, C₁₅ = 26.0, C₂₅ = −4.7, C₃₅ = −10.9, C₄₆ = 96.3 (atoms relaxed under strains of about 1%, x along a and y in the plane of a and b). By those the crystal would be mechanically unstable, but such a fit can't show that it is. These numbers may be far off, and don't count as results.", "That fit includes the lower structure's stress, so its numbers aren't this crystal's."]}, "run_times": {"this_property": ["r²SCAN relaxation in a fixed cell for the elastic constants, 8 runs (16 atoms, 100 k-points): from 13 s (6 steps) to 30 s (8 steps) on 16 vCPUs (AMD EPYC), summing to 2.8 min."]}}